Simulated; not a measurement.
{"what": "the Si 2p and O 1s XPS lines at a defect", "defect": "a dangling bond on Si, backed by three Si (a centre of the Pb family)", "place": "1.3 Å into the Si from interface 1, Si(001) under SiO₂", "stack": "SiO₂ on Si(001) (model 4)", "series": ["XPS lines: the dangling bonds of one stack, in a stack of SiO₂ on Si(001) (model 4)"], "model": "The clean cell has 280 atoms and is 11.5 × 11.5 Å in the plane. It repeats 18 Å of Si and 16 Å of amorphous SiO₂, with no vacuum. In the plane the Si has r²SCAN's lattice constant (a = 5.444 Å). The film is one small, fully bonded network of about 2.2 g/cm³, which stands in for the glass. The channel's atoms with one, two and three bonds to O number 1, 5 and 6 at interface 1, and 3, 2 and 6 at interface 2. The cell is one of 48 networks that were annealed by switching bonds under a model of springs, with six H atoms on chosen sorts of site. The learned potential PET-MAD relaxed the lowest, and r²SCAN chose among eight for a low energy, a clean gap, a small field in the channel and a usual density. The cell was aged until 47 anneals and pushes with PET-MAD proposed nothing that r²SCAN put 0.01 eV lower. r²SCAN then relaxed its atoms and its period. A real interface has many local structures, and this is only one.", "method": "XPS binding energies by ΔSCF in VASP 6.6.1, with plane waves to 420 eV and PAW potentials, in the screened hybrid HSE06, the meta-GGA r²SCAN and the GGA PBEsol, each self-consistent. A binding energy is the total energy with one core electron taken from one atom, less the ground state's, with the atoms held. The valence electrons relax about the hole. The hole is spherical and has no spin, and the other core electrons are frozen, so there are no multiplets, spin–orbit splittings, satellites or widths. The structures were relaxed beforehand in our DFT code's HSE06. The runs have the one k-point (¼, ¼, ¼). The electron leaves the cell, and the hole's periodic images are removed by this study's own solution of Komsa and Pasquarello's model, with the layers' calculated optical permittivities. That leaves a lone hole at its nearest interface, with the thick layer on each side going on for ever, and with any layer of under 8.5 Å between them as it is. No layer has free carriers. The defect has the lowest form that a search found near its site, from starts that were built by rule or proposed by learned potentials. It's named as it was built, and its bonds show what it became. Only a few of the added and near atoms have a hole. Most near ones were picked for a bond to an added atom or for the largest change of their potential in our DFT code, so they aren't typical. Each charge has the spin that a search for lower electronic states found in our DFT code, and keeps it with the hole. Of the charges that stayed at the defect, those given are up to three that HSE06 has lowest as the Fermi level crosses the gap of Si, with the one at its top, and the neutral one of a bare O vacancy. None under −4 was tried, and those over +4 only for some impurities and added protons. The defect's own images are removed by that model too, with static permittivities, and its cell is lined up with the clean stack at the far atoms. The PAW files are H, O and Si_GW. VASP's warning from BRMIX comes once, as a charged cell's run starts from neutral atoms' densities, and is harmless there. Where mixing didn't settle, a run went on by direct minimisation, and any error from FEXCP is that first try's.", "known_errors": "Against measurements, this study's HSE06 values (r²SCAN's at metals) were off on average by 0.32 eV (28.4%) in 55 shifts of atoms at interfaces or defects (with the right sign in 50 of the 51 of 0.3 eV or more), 0.33 eV (12.1%) in 16 shifts between layers (with the right sign in 16 of the 16 of 0.3 eV or more) and 0.42 eV (42% of a typical shift of 1 eV) in 38 lines counted from another element's or from a metal's Fermi level. Our marks are 25% with nine right signs in ten for each of the first two groups, and 0.5 eV for the third. By those, the first misses. Without GeO₂'s values, whose miss led us to change Ge's PAW file, the first group was 0.29 eV (26.6%) off, and the first misses. 49 more measured values have no calculated one. A measured peak's assignment to a bonding is itself often inferred, and some were measured on another shell, as Ga's and Ge's 3d. Of the shifts in the first two groups, Si's 36 were 0.20 eV (10.8%) off; O's 12 were 0.50 eV (32.1%) off. As a test of the frozen core, HSE06's shifts between gas molecules were set against all-electron ΔSCF in PySCF: Si 2p was, on average over 5 shifts, 0.26 eV (12%) too large; O 1s was, on average over 15 shifts, 0.02 eV (1%) off. In r²SCAN, a cell of twice the area moved six shifts in three clean stacks by up to 0.04 eV (4% of a shift of 1 eV), and a 4 × 4 mesh of k-points by up to 0.01. A shift between two layers includes this model's interface dipole. Its error can only be judged from the band offsets, which have the functional's own error too. In our DFT code's HSE06 its barrier for holes from Si into amorphous SiO₂, as a mean over its interfaces, is 0.81 eV (18%) under the median of 4 laboratories' measurements. Over this study's defects the size checks average 0.02, 0.03 and 0.07 eV at charges 0, ±1 and ±2 (about 9, 3 and 6% of the initial-state changes), though far-reaching forms have none. At ±3 and ±4, where few have one, the correction for the defect's images averages 0.4 eV (25%). No higher charge has one, so those are the least sure. ", "notes": ["An unpaired electron splits the lines of the atoms that it lies on, and the values are of the mean.", "No value is given where it wasn't run, as r²SCAN's hole had drawn electrons into an empty level. That is so in HSE06 for Si111 in charge 0.", "No value is given where the hole pulls an empty level under the filled ones, and draws electrons into it, which sudden photoemission need not do. That is so in r²SCAN and PBEsol for Si111 in charge 0."], "conventions": "A shift is positive where the binding energy is higher, and counts from a layer's mean line in the clean stack: Si 2p from that of the Si and O 1s from that of the amorphous SiO₂. A mean line is that of the layer's regular inner atoms, with their mean initial state and the mean screening of up to three of them. A shift's initial-state part is that of the core's Kohn–Sham level in the ground state, and its final-state part is the rest, which comes from how the hole is screened. Each binding energy is calculated as a difference from the same line in a gas, and put on an absolute scale by the measured Si 2p at 107.3 eV in SiH₄ (as given in Ozaki, arXiv:1607.05544, 2016) and O 1s at 539.9 eV in H₂O (as given in Huang, J. Chem. Theory Comput., 20, 7990, 2024). A shift uses no measured value. The valence edge of Si is its bulk's, at the layer's middle in the clean stack, in each functional's own bands, and a crystal's includes spin–orbit coupling. Its distance from this cell's last filled level is our DFT code's, with r²SCAN's for PBEsol. A measurement from the Fermi level is higher by that level's height over the edge. An IAO charge is an atom's charge in our DFT code's intrinsic atomic orbitals, in HSE06, without the hole. Atoms keep their numbers in the clean stack. A depth counts from the plane that divides two layers, which an interface's own atoms can lie on either side of. Both interfaces are Si(001) under SiO₂. Added atoms follow the last. A change is an atom's binding energy with the defect, less its own in the clean stack. Places in Å count from the defect's centre, with z across the layers. A size check is what a cell of twice the area, relaxed again, would add to a line's initial-state part, going by the potential at that atom in our DFT code's HSE06. The values don't include it.", "mean_lines_of_the_clean_stack": [{"line": "Si 2p", "layer": "Si", "inner_atoms": 81, "of_which_a_hole_counts_in_the_mean": 1, "shift_eV": "the zero", "Si 2p binding energy from the valence edge of Si, eV": {"HSE06": 99.18, "r²SCAN": 99.32, "PBEsol": 99.65}, "standard_deviation_of_their_initial_state_shifts_in_PBEsol_eV": 0.1, "slope_of_the_layer's_initial_state_shifts_along_z_in_PBEsol_eV_per_nm": 0.07, "part of the line that is screening by the other layers, in the continuum model, eV": 0.02}, {"line": "Si 2p", "layer": "amorphous SiO₂", "inner_atoms": 27, "of_which_a_hole_counts_in_the_mean": 3, "shift_eV": {"HSE06": 4.06, "r²SCAN": 4.19, "PBEsol": 3.8}, "Si 2p binding energy from the valence edge of Si, eV": {"HSE06": 103.25, "r²SCAN": 103.51, "PBEsol": 103.45}, "standard_deviation_of_their_initial_state_shifts_in_PBEsol_eV": 0.15, "slope_of_the_layer's_initial_state_shifts_along_z_in_PBEsol_eV_per_nm": 0.17, "part of the line that is screening by the other layers, in the continuum model, eV": -0.18}, {"line": "O 1s", "layer": "amorphous SiO₂", "inner_atoms": 60, "of_which_a_hole_counts_in_the_mean": 3, "shift_eV": "the zero", "O 1s binding energy from the valence edge of Si, eV": {"HSE06": 532.27, "r²SCAN": 532.61, "PBEsol": 532.78}, "standard_deviation_of_their_initial_state_shifts_in_PBEsol_eV": 0.14, "slope_of_the_layer's_initial_state_shifts_along_z_in_PBEsol_eV_per_nm": 0.17, "part of the line that is screening by the other layers, in the continuum model, eV": -0.17}], "the_same_atoms_in_the_clean_stack": [{"atom": "Si111", "place": "1.3 Å into the Si from interface 1", "bonds_angstrom": {"H119": 1.484, "Si118": 2.338, "Si102": 2.352, "Si107": 2.355}, "iao_charge": -0.03, "Si 2p shift, eV": {"HSE06": 0.07, "r²SCAN": 0.1, "PBEsol": 0.04}, "parts_of_PBEsol's_shift_eV": {"initial_state": -0.32, "final_state": 0.36}}, {"atom": "O218", "place": "0.1 Å into the Si from interface 1", "bonds_angstrom": {"Si118": 1.627, "Si139": 1.637}, "bond_angles_degrees": [140], "iao_charge": -0.89, "O 1s shift, eV": {"HSE06": -1.01, "r²SCAN": -1.03, "PBEsol": -1.03}, "parts_of_PBEsol's_shift_eV": {"initial_state": 0.14, "final_state": -1.17}}], "with_the_defect": [{"charge": "0", "net_spin_moment_mu_B": 1, "hirshfeld_spins_in_dft's_HSE06": {"Si111": 0.6}, "Fermi levels at which our DFT code's HSE06 has it lowest of the charges that stayed at the defect, in eV over the valence edge of Si where that layer comes nearest, in a gap of 1.13 eV": [0.0, 0.99], "place": "1.3 Å into the Si from interface 1", "atoms_with_a_hole": [{"atom": "Si111", "which": "0.0 Å from the defect's centre", "place": "1.3 Å into the Si from interface 1", "bonds_angstrom": {"Si102": 2.327, "Si107": 2.33, "Si118": 2.335}, "bond_angles_degrees": [109, 112, 121], "iao_charge": -0.12, "size_check_eV": 0.0}, {"atom": "O218", "which": "3.2 Å from the defect's centre", "place": "0.1 Å into the Si from interface 1", "bonds_angstrom": {"Si118": 1.63, "Si139": 1.642}, "bond_angles_degrees": [138], "iao_charge": -0.89, "O 1s shift, eV": {"HSE06": -1.11, "r²SCAN": -1.13, "PBEsol": -1.17}, "parts_of_PBEsol's_shift_eV": {"initial_state": 0.15, "final_state": -1.32}, "change_eV": {"HSE06": -0.09, "r²SCAN": -0.1, "PBEsol": -0.14}, "parts_of_PBEsol's_change_eV": {"initial_state": 0.01, "final_state": -0.15}, "size_check_eV": -0.01}], "near_atoms_angstrom": {"Si111": [0.0, 0.0, 0.0], "Si102": [-1.94, -0.08, -1.29], "Si107": [1.93, 0.07, -1.31], "Si118": [-0.32, 1.51, 1.75], "O183": [-1.91, 1.55, 2.04], "O218": [0.15, 2.99, 1.27], "O246": [0.41, 1.12, 3.16], "O179": [0.83, -3.64, 0.08], "Si98": [1.98, -1.92, -2.57], "Si94": [-1.93, 1.81, -2.72], "Si95": [-1.9, -2.02, -2.64], "O206": [-0.5, -1.31, 3.58], "Si96": [1.94, 1.91, -2.76], "Si135": [-3.88, 0.01, 0.06], "Si140": [3.86, 0.44, -0.03], "Si139": [0.07, 3.9, -0.1], "O278": [-2.81, -1.6, 2.45]}, "PBEsol's initial-state changes of the near atoms' lines, with no hole, eV": {"Si111 2p": 0.28, "Si102 2p": 0.03, "Si107 2p": 0.03, "Si118 2p": 0.07, "O183 1s": 0.02, "O218 1s": 0.01, "O246 1s": 0.01, "O179 1s": 0.02, "Si98 2p": 0.0, "Si94 2p": 0.02, "Si95 2p": -0.01, "O206 1s": 0.01, "Si96 2p": 0.01, "Si135 2p": 0.0, "Si140 2p": 0.01, "Si139 2p": 0.02, "O278 1s": -0.01}}, {"charge": "−1", "net_spin_moment_mu_B": 0, "Fermi levels at which our DFT code's HSE06 has it lowest of the charges that stayed at the defect, in eV over the valence edge of Si where that layer comes nearest, in a gap of 1.13 eV": [0.99, 1.13], "place": "1.1 Å into the Si from interface 1", "atoms_with_a_hole": [{"atom": "Si111", "which": "0.0 Å from the defect's centre", "place": "1.1 Å into the Si from interface 1", "bonds_angstrom": {"Si118": 2.335, "Si102": 2.338, "Si107": 2.356}, "bond_angles_degrees": [100, 102, 109], "iao_charge": -0.4, "Si 2p shift, eV": {"HSE06": -1.59, "r²SCAN": -1.54, "PBEsol": -1.36}, "parts_of_PBEsol's_shift_eV": {"initial_state": -1.38, "final_state": 0.02}, "change_eV": {"HSE06": -1.66, "r²SCAN": -1.64, "PBEsol": -1.4}, "parts_of_PBEsol's_change_eV": {"initial_state": -1.06, "final_state": -0.34}, "size_check_eV": -0.01}, {"atom": "O218", "which": "3.4 Å from the defect's centre", "place": "0.1 Å into the Si from interface 1", "bonds_angstrom": {"Si139": 1.63, "Si118": 1.643}, "bond_angles_degrees": [138], "iao_charge": -0.89, "O 1s shift, eV": {"HSE06": -1.81, "r²SCAN": -1.79, "PBEsol": -1.72}, "parts_of_PBEsol's_shift_eV": {"initial_state": -0.44, "final_state": -1.28}, "change_eV": {"HSE06": -0.8, "r²SCAN": -0.76, "PBEsol": -0.69}, "parts_of_PBEsol's_change_eV": {"initial_state": -0.58, "final_state": -0.11}, "size_check_eV": 0.0}], "near_atoms_angstrom": {"Si111": [0.0, 0.0, 0.0], "Si118": [-0.31, 1.78, 1.48], "Si102": [-1.83, 0.33, -1.42], "Si107": [1.82, 0.48, -1.41], "O183": [-1.9, 1.93, 1.84], "O246": [0.39, 1.48, 2.94], "O218": [0.17, 3.28, 1.02], "O179": [0.91, -3.38, -0.08], "O206": [-0.48, -0.97, 3.45], "Si98": [1.98, -1.49, -2.72], "Si95": [-1.88, -1.59, -2.8], "O278": [-2.81, -1.21, 2.27], "Si135": [-3.84, 0.4, -0.16], "Si140": [3.83, 0.84, -0.24], "O253": [3.86, -0.1, 1.1], "Si145": [0.41, 0.26, 3.99], "Si94": [-1.93, 2.17, -2.91]}, "PBEsol's initial-state changes of the near atoms' lines, with no hole, eV": {"Si111 2p": -1.06, "Si118 2p": -0.63, "Si102 2p": -0.52, "Si107 2p": -0.49, "O183 1s": -0.58, "O246 1s": -0.62, "O218 1s": -0.58, "O179 1s": -0.37, "O206 1s": -0.37, "Si98 2p": -0.35, "Si95 2p": -0.38, "O278 1s": -0.34, "Si135 2p": -0.36, "Si140 2p": -0.34, "O253 1s": -0.34, "Si145 2p": -0.41, "Si94 2p": -0.43}}], "agreement_of_the_functionals_on_the_changes": {"margin": 0.1, "all methods": {"on_each_atom's_sign": {"agree": 2, "disagree": 0, "too_close_to_tell": 1}, "on_each_pair's_order": {"agree": 3, "disagree": 0}}, "r²SCAN against HSE06": {"on_each_atom's_sign": {"agree": 2, "disagree": 0, "too_close_to_tell": 1}, "on_each_pair's_order": {"agree": 3, "disagree": 0}, "mean_difference": 0.0167, "mean_absolute_difference_as_percent_of_the_mean_size": 2.7, "mean_absolute_difference_in_changes_between_atoms_as_percent_of_their_mean_size": 3.2}, "PBEsol against HSE06": {"on_each_atom's_sign": {"agree": 2, "disagree": 0, "too_close_to_tell": 1}, "on_each_pair's_order": {"agree": 3, "disagree": 0}, "mean_difference": 0.107, "mean_absolute_difference_as_percent_of_the_mean_size": 16.5, "mean_absolute_difference_in_changes_between_atoms_as_percent_of_their_mean_size": 19.7}}, "median minutes for one hole on 32 CPUs, with each functional starting from the last one's orbitals": {"PBEsol": 6.0, "r²SCAN": 7.2, "HSE06": 27.4}, "run_times": ["single points of the ground state in VASP, in PBEsol, then r²SCAN, then HSE06, 3 runs (279 to 280 atoms): 2,875 to 6,308 s each on 32 vCPUs (AMD EPYC).", "single points with a core hole in VASP, in PBEsol, then r²SCAN, then HSE06, 12 runs (279 to 280 atoms): 1,458 to 4,788 s each on 32 vCPUs (AMD EPYC, Intel Xeon).", "single points with a core hole in VASP, in PBEsol, then r²SCAN (279 atoms): 1,068 s on 32 vCPUs (AMD EPYC)."]}